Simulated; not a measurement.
{"material": "amorphous B₀.₅Ga₀.₅O₀.₉₁N₀.₃₉ on Ge", "family": "amorphous insulators on silicon, germanium and other cubic channels", "design": {"channel": "Ge", "host": "B", "guest": "Ga", "share": 0.5, "nitrogen": 0.3}, "what": "one periodic stack of amorphous B₀.₅Ga₀.₅O₀.₉₁N₀.₃₉ and Ge(001), with two interfaces", "formula": "Ga36B36Ge88N32O76", "method": "A stack is periodic, with two abrupt interfaces on Ge(001), and has no native oxide, interlayer, hydrogen or fixed charge. The insulator has just enough extra anions to take the electrons of the faces' cut bonds. The insulator was melted and quenched between the faces by the learned potential PET-MAD, with every mass set to 25 u, under restraints that keep the channel whole, its back bonds free of anions, the anions apart and the film unpolarised. Then r²SCAN relaxed it for up to about eight steps at one k-point, with the channel's inner planes held, and lined up the two sides by the potentials at their atoms. The insulator's edges are medians over 6 cells of the glass alone, which PET-MAD quenched and r²SCAN relaxed. They are from PBE0 with 1/ε∞ of exact exchange, in one snapshot of PET-MAD's zero-point and 300 K vibrations. The channel's edges are HSE06's at r²SCAN's lattice, with the valence edge raised as spin–orbit coupling raises r²SCAN's. The code is our DFT code, but for the channel's lattice and spin–orbit shift and the glass's ε∞, which are VASP's.", "check_against_measurements": {"summary": "This method failed its check, against internal photoemission from one group on 12 channels and photoemission from seven groups on silicon. Between channels, a change in the insulator's conduction edge over the channel's valence edge was 0.68 eV off (root mean square), where 0.5 was allowed and predicting no change gives 0.70. A change of insulator was 0.69 eV off for electrons, against 0.64, and 0.87 for holes, against 0.92. Without silica, both were about twice as far off as predicting no change. Against internal photoemission, the conduction edges of insulators other than silica lay 0.5 eV too low on silicon, on average, and 0.5 eV too high on germanium. Barriers for holes were 0.7 eV too high on average, and Al₂O₃'s and HfO₂'s on silicon 0.9 to 2.3 eV too high. Nine of the alloy channels weren't compared, SiGe among them. The channel's gap, which the barrier for electrons subtracts, is unchecked, as are the density, the permittivity and the bonds.", "properties": {}}, "caveats": ["The potential feels no long-range field, and it sets where the ions near the interface end up, and so the interface's dipole. Melting eight pairs again in r²SCAN moved their mean barriers by up to 0.7 eV, and the standard errors leave that out.", "A stack has a gap if r²SCAN gives it over 0.3 eV at its one k-point. The others are averaged in, and the mean is unsound if they are the majority.", "By our own rule, a cell is partly crystallised if its cations' strongest Bragg peak is over half a perfect crystal's. Glassy ones have 0.15 to 0.4 of it, and some lie between.", "The hybrid's gaps of these glasses can miss those of real films by about 2 eV either way. Silica's is 9.9 eV against a measured 8.9 (Afanas'ev and Stesmans, 2000)."], "this_stack": {"electron_barrier_ev": 1.625, "hole_barrier_ev": 3.212, "r2scan_gap_at_one_k_point_ev": 0.232}, "mean_of_all_stacks": {"electron_barrier_ev": 2.144, "hole_barrier_ev": 2.695, "percent_with_a_gap": 50.0}, "partly_crystallised": false, "strongest_bragg_peak_of_the_cations": 0.121, "mean_atom_of_the_channel_faces": {"bonds_to_insulator_anions": 1.938, "bonds_to_insulator_cations": 0.062, "bonds_along_the_face": 0.0, "share_with_under_four_bonds": 0.062}, "largest_force_left_ev_angstrom": 0.274, "quench_ps": 14.1, "structure_from_learned_potential": {"lattice_angstrom": [[11.361, 0.0, 0.0], [0.0, 11.361, 0.0], [0.0, 0.0, 33.789]], "sites_fractional": [["Ge", 0.9514, 0.9744, 0.4201], ["Ge", 0.2877, 0.2513, 0.4247], ["Ge", 0.0014, 0.5074, 0.4162], ["Ge", 0.2709, 0.7941, 0.4272], ["Ge", 0.4926, 0.9838, 0.4107], ["Ge", 0.6704, 0.1922, 0.4292], ["Ge", 0.47, 0.4863, 0.4271], ["Ge", 0.7497, 0.7559, 0.4199], ["Ge", 0.1294, 0.3607, 0.3838], ["Ge", 0.3759, 0.1235, 0.3729], ["Ge", 0.1179, 0.8809, 0.3822], ["Ge", 0.3645, 0.6314, 0.3836], ["Ge", 0.6137, 0.3685, 0.3846], ["Ge", 0.8407, 0.1207, 0.3813], ["Ge", 0.6236, 0.8616, 0.3739], ["Ge", 0.8705, 0.6285, 0.3762], ["Ge", 0.9915, 0.2436, 0.3405], ["Ge", 0.2422, 0.9981, 0.3365], ["Ge", 0.0016, 0.7525, 0.3371], ["Ge", 0.2462, 0.497, 0.3397], ["Ge", 0.5012, 0.2539, 0.3356], ["Ge", 0.7446, 0.9938, 0.3345], ["Ge", 0.4917, 0.739, 0.3364], ["Ge", 0.7445, 0.4926, 0.3389], ["Ge", 0.125, 0.125, 0.2942], ["Ge", 0.375, 0.375, 0.2942], ["Ge", 0.125, 0.625, 0.2942], ["Ge", 0.375, 0.875, 0.2942], ["Ge", 0.625, 0.125, 0.2942], ["Ge", 0.875, 0.375, 0.2942], ["Ge", 0.625, 0.625, 0.2942], ["Ge", 0.875, 0.875, 0.2942], ["Ge", 0.0, 0.0, 0.2522], ["Ge", 0.25, 0.25, 0.2522], ["Ge", 0.0, 0.5, 0.2522], ["Ge", 0.25, 0.75, 0.2522], ["Ge", 0.5, 0.0, 0.2522], ["Ge", 0.75, 0.25, 0.2522], ["Ge", 0.5, 0.5, 0.2522], ["Ge", 0.75, 0.75, 0.2522], ["Ge", 0.125, 0.375, 0.2101], ["Ge", 0.375, 0.125, 0.2101], ["Ge", 0.125, 0.875, 0.2101], ["Ge", 0.375, 0.625, 0.2101], ["Ge", 0.625, 0.375, 0.2101], ["Ge", 0.875, 0.125, 0.2101], ["Ge", 0.625, 0.875, 0.2101], ["Ge", 0.875, 0.625, 0.2101], ["Ge", 0.0, 0.25, 0.1681], ["Ge", 0.25, 0.0, 0.1681], ["Ge", 0.0, 0.75, 0.1681], ["Ge", 0.25, 0.5, 0.1681], ["Ge", 0.5, 0.25, 0.1681], ["Ge", 0.75, 0.0, 0.1681], ["Ge", 0.5, 0.75, 0.1681], ["Ge", 0.75, 0.5, 0.1681], ["Ge", 0.125, 0.125, 0.1261], ["Ge", 0.375, 0.375, 0.1261], ["Ge", 0.125, 0.625, 0.1261], ["Ge", 0.375, 0.875, 0.1261], ["Ge", 0.625, 0.125, 0.1261], ["Ge", 0.875, 0.375, 0.1261], ["Ge", 0.625, 0.625, 0.1261], ["Ge", 0.875, 0.875, 0.1261], ["Ge", 0.0077, 0.9986, 0.0868], ["Ge", 0.2549, 0.2434, 0.0828], ["Ge", 0.0007, 0.5055, 0.0844], ["Ge", 0.2635, 0.7374, 0.0859], ["Ge", 0.5066, 0.9993, 0.08], ["Ge", 0.7586, 0.2423, 0.0831], ["Ge", 0.5096, 0.4943, 0.0825], ["Ge", 0.7527, 0.7485, 0.0823], ["Ge", 0.1371, 0.3868, 0.0466], ["Ge", 0.3715, 0.114, 0.0356], ["Ge", 0.1362, 0.868, 0.0517], ["Ge", 0.3955, 0.6286, 0.0406], ["Ge", 0.6384, 0.3665, 0.0403], ["Ge", 0.9058, 0.1322, 0.0432], ["Ge", 0.6512, 0.8845, 0.0366], ["Ge", 0.8826, 0.6295, 0.04], ["Ge", 0.0161, 0.2812, 0.0005], ["Ge", 0.2574, 0.9515, 0.0], ["Ge", 0.0137, 0.7708, 0.0047], ["Ge", 0.2794, 0.4833, 0.0032], ["Ge", 0.494, 0.2589, 0.9962], ["Ge", 0.8287, 0.9857, 0.9978], ["Ge", 0.507, 0.7693, 0.9975], ["Ge", 0.789, 0.4719, 0.0005], ["Ga", 0.0283, 0.9313, 0.8622], ["Ga", 0.9947, 0.5021, 0.6197], ["O", 0.3374, 0.4814, 0.6727], ["O", 0.2835, 0.9219, 0.7085], ["N", 0.2926, 0.2412, 0.8133], ["N", 0.8423, 0.9598, 0.6333], ["N", 0.5695, 0.9443, 0.6587], ["N", 0.2349, 0.0211, 0.7942], ["N", 0.167, 0.9516, 0.9548], ["O", 0.6946, 0.5177, 0.5092], ["Ga", 0.4904, 0.4694, 0.6548], ["O", 0.5785, 0.9715, 0.8691], ["O", 0.33, 0.3155, 0.9049], ["B", 0.2118, 0.2031, 0.5975], ["B", 0.1176, 0.9654, 0.7827], ["Ga", 0.8204, 0.2177, 0.5165], ["O", 0.4416, 0.1114, 0.8856], ["O", 0.9196, 0.6072, 0.6556], ["B", 0.1674, 0.8919, 0.7103], ["Ga", 0.9663, 0.9226, 0.6781], ["O", 0.3783, 0.8569, 0.9853], ["Ga", 0.9355, 0.271, 0.6594], ["B", 0.7975, 0.7455, 0.8559], ["B", 0.556, 0.6729, 0.4773], ["O", 0.5536, 0.7598, 0.8666], ["B", 0.785, 0.8549, 0.7423], ["Ga", 0.4577, 0.8289, 0.6484], ["O", 0.1364, 0.1894, 0.7665], ["B", 0.933, 0.1134, 0.7219], ["B", 0.8577, 0.697, 0.6377], ["O", 0.5322, 0.428, 0.5372], ["O", 0.9017, 0.0733, 0.7582], ["O", 0.4516, 0.115, 0.7423], ["Ga", 0.1537, 0.6901, 0.6599], ["B", 0.2205, 0.6517, 0.7935], ["B", 0.0343, 0.4839, 0.8763], ["N", 0.7802, 0.3804, 0.7893], ["O", 0.2821, 0.1665, 0.4688], ["Ga", 0.3585, 0.975, 0.753], ["N", 0.9085, 0.4541, 0.5775], ["O", 0.5355, 0.2783, 0.8432], ["N", 0.7982, 0.4472, 0.7099], ["B", 0.75, 0.6123, 0.4899], ["B", 0.2229, 0.1571, 0.7928], ["Ga", 0.3736, 0.2424, 0.8614], ["O", 0.6226, 0.9974, 0.7572], ["O", 0.4738, 0.3999, 0.6031], ["B", 0.9213, 0.9728, 0.7807], ["B", 0.5039, 0.5392, 0.7546], ["O", 0.0079, 0.07, 0.695], ["N", 0.1024, 0.8397, 0.6783], ["N", 0.3784, 0.9105, 0.4433], ["Ga", 0.0023, 0.109, 0.5824], ["B", 0.6211, 0.8581, 0.8619], ["Ga", 0.1593, 0.6265, 0.9309], ["Ga", 0.4944, 0.2878, 0.7269], ["O", 0.6753, 0.8035, 0.7458], ["Ga", 0.763, 0.5283, 0.7582], ["O", 0.9176, 0.3606, 0.4995], ["O", 0.0856, 0.5986, 0.4503], ["O", 0.7308, 0.5269, 0.9571], ["N", 0.0241, 0.5831, 0.9025], ["B", 0.6386, 0.6427, 0.6535], ["Ga", 0.6568, 0.2834, 0.8074], ["O", 0.3855, 0.3704, 0.9963], ["O", 0.7253, 0.2458, 0.5568], ["O", 0.1055, 0.9151, 0.7464], ["N", 0.6799, 0.6859, 0.4637], ["B", 0.5813, 0.0502, 0.635], ["B", 0.9543, 0.6876, 0.8938], ["N", 0.5056, 0.5518, 0.4758], ["O", 0.6538, 0.184, 0.9243], ["B", 0.8444, 0.1923, 0.8607], ["N", 0.9547, 0.901, 0.9767], ["O", 0.4122, 0.8693, 0.5948], ["O", 0.0961, 0.3867, 0.8839], ["Ga", 0.4536, 0.7564, 0.9095], ["N", 0.8622, 0.8539, 0.4415], ["Ga", 0.3172, 0.3824, 0.7864], ["O", 0.2822, 0.7432, 0.5612], ["N", 0.4921, 0.1026, 0.6103], ["B", 0.2777, 0.9734, 0.8329], ["O", 0.3029, 0.7405, 0.7851], ["B", 0.9709, 0.0146, 0.5024], ["O", 0.0015, 0.9934, 0.9111], ["B", 0.149, 0.6367, 0.4826], ["O", 0.9812, 0.4877, 0.8374], ["O", 0.1181, 0.6907, 0.8076], ["Ga", 0.2724, 0.5212, 0.7236], ["Ga", 0.6001, 0.1528, 0.8757], ["N", 0.5604, 0.7187, 0.9493], ["B", 0.3237, 0.7861, 0.5961], ["O", 0.522, 0.682, 0.653], ["O", 0.9262, 0.7721, 0.6135], ["O", 0.8754, 0.4211, 0.4331], ["O", 0.9743, 0.9027, 0.5161], ["Ga", 0.1874, 0.3428, 0.9254], ["B", 0.7673, 0.1499, 0.9286], ["O", 0.69, 0.1106, 0.6378], ["O", 0.2546, 0.1013, 0.5831], ["O", 0.3435, 0.4979, 0.5576], ["O", 0.7356, 0.8503, 0.8516], ["Ga", 0.9737, 0.6281, 0.8058], ["B", 0.4507, 0.9889, 0.8749], ["N", 0.2327, 0.733, 0.4776], ["O", 0.2239, 0.3548, 0.738], ["O", 0.2251, 0.4899, 0.9531], ["B", 0.4453, 0.4447, 0.5645], ["O", 0.8233, 0.8804, 0.705], ["O", 0.8772, 0.2139, 0.7089], ["Ga", 0.9353, 0.3546, 0.8085], ["O", 0.9391, 0.1052, 0.5299], ["Ga", 0.202, 0.424, 0.6456], ["Ga", 0.8096, 0.329, 0.5912], ["B", 0.5722, 0.1026, 0.7503], ["Ga", 0.9391, 0.5074, 0.527], ["N", 0.7725, 0.2513, 0.4658], ["O", 0.8516, 0.1747, 0.9004], ["N", 0.139, 0.5962, 0.7066], ["B", 0.7432, 0.4469, 0.6714], ["O", 0.019, 0.9508, 0.5919], ["N", 0.6301, 0.2186, 0.7524], ["N", 0.6434, 0.5196, 0.6617], ["O", 0.6108, 0.5697, 0.7664], ["N", 0.8864, 0.175, 0.6167], ["B", 0.5749, 0.4936, 0.5065], ["O", 0.1003, 0.2347, 0.5896], ["B", 0.1239, 0.3052, 0.7537], ["N", 0.1503, 0.566, 0.6155], ["N", 0.4655, 0.8477, 0.7589], ["Ga", 0.7738, 0.3022, 0.7374], ["O", 0.3708, 0.3738, 0.4426], ["N", 0.5558, 0.0869, 0.4493], ["B", 0.0389, 0.9532, 0.9465], ["Ga", 0.2492, 0.8864, 0.9132], ["O", 0.1115, 0.2477, 0.9616], ["O", 0.0201, 0.7798, 0.88], ["N", 0.8244, 0.6993, 0.8954], ["O", 0.7866, 0.3621, 0.6459], ["Ga", 0.3952, 0.0546, 0.4759], ["N", 0.0176, 0.9705, 0.8087], ["O", 0.2761, 0.2798, 0.623], ["Ga", 0.9899, 0.5141, 0.709], ["O", 0.2867, 0.7233, 0.9117], ["B", 0.4028, 0.7389, 0.7626], ["O", 0.3937, 0.9695, 0.8368], ["O", 0.3807, 0.9697, 0.5237], ["Ga", 0.3926, 0.0242, 0.5758], ["Ga", 0.4423, 0.2479, 0.6245], ["O", 0.8394, 0.6938, 0.8231], ["O", 0.5043, 0.758, 0.4985], ["N", 0.8693, 0.6351, 0.5011], ["Ga", 0.9151, 0.7836, 0.4875], ["O", 0.9924, 0.0519, 0.465], ["O", 0.7986, 0.0894, 0.9613], ["O", 0.0231, 0.3652, 0.7606], ["O", 0.7345, 0.171, 0.8419], ["O", 0.4973, 0.3036, 0.6735], ["O", 0.9386, 0.2261, 0.8396], ["O", 0.4076, 0.9159, 0.9065], ["O", 0.118, 0.5842, 0.5197], ["N", 0.0414, 0.3943, 0.665], ["O", 0.85, 0.879, 0.7748], ["B", 0.8554, 0.3476, 0.4636], ["B", 0.5845, 0.8791, 0.7538], ["Ga", 0.7078, 0.6623, 0.9312], ["O", 0.249, 0.5342, 0.7869], ["Ga", 0.7172, 0.874, 0.6583], ["Ga", 0.2146, 0.5888, 0.5647], ["O", 0.8978, 0.3708, 0.9833], ["O", 0.4244, 0.6307, 0.7428], ["O", 0.9147, 0.5913, 0.7561], ["O", 0.3029, 0.754, 0.635], ["B", 0.9285, 0.8939, 0.6087], ["N", 0.4456, 0.4234, 0.7536], ["B", 0.8044, 0.0842, 0.6287], ["N", 0.736, 0.7181, 0.6449], ["O", 0.2003, 0.9428, 0.8624], ["O", 0.1208, 0.6936, 0.9784], ["Ga", 0.3538, 0.8062, 0.5085]]}, "structure_after_r2scan": {"lattice_angstrom": [[11.361, 0.0, 0.0], [0.0, 11.361, 0.0], [0.0, 0.0, 33.789]], "sites_fractional": [["Ge", 0.9493, 0.9837, 0.4212], ["Ge", 0.2861, 0.2585, 0.4203], ["Ge", 0.0032, 0.5111, 0.4155], ["Ge", 0.2656, 0.8027, 0.4247], ["Ge", 0.493, 0.9891, 0.4097], ["Ge", 0.6686, 0.2045, 0.4278], ["Ge", 0.4651, 0.4966, 0.4225], ["Ge", 0.7542, 0.7591, 0.4174], ["Ge", 0.1274, 0.365, 0.3823], ["Ge", 0.3768, 0.1256, 0.3711], ["Ge", 0.1141, 0.891, 0.3821], ["Ge", 0.3596, 0.641, 0.3817], ["Ge", 0.6107, 0.376, 0.3837], ["Ge", 0.8378, 0.1251, 0.382], ["Ge", 0.6237, 0.8648, 0.3738], ["Ge", 0.8727, 0.6296, 0.3753], ["Ge", 0.9905, 0.2444, 0.3399], ["Ge", 0.243, 0.9993, 0.3353], ["Ge", 0.0031, 0.7557, 0.3366], ["Ge", 0.2465, 0.4992, 0.3384], ["Ge", 0.5036, 0.2561, 0.3346], ["Ge", 0.7463, 0.9959, 0.3343], ["Ge", 0.4929, 0.7418, 0.3353], ["Ge", 0.7458, 0.4937, 0.338], ["Ge", 0.125, 0.125, 0.2942], ["Ge", 0.375, 0.375, 0.2942], ["Ge", 0.125, 0.625, 0.2942], ["Ge", 0.375, 0.875, 0.2942], ["Ge", 0.625, 0.125, 0.2942], ["Ge", 0.875, 0.375, 0.2942], ["Ge", 0.625, 0.625, 0.2942], ["Ge", 0.875, 0.875, 0.2942], ["Ge", 0.0, 0.0, 0.2522], ["Ge", 0.25, 0.25, 0.2522], ["Ge", 0.0, 0.5, 0.2522], ["Ge", 0.25, 0.75, 0.2522], ["Ge", 0.5, 0.0, 0.2522], ["Ge", 0.75, 0.25, 0.2522], ["Ge", 0.5, 0.5, 0.2522], ["Ge", 0.75, 0.75, 0.2522], ["Ge", 0.125, 0.375, 0.2101], ["Ge", 0.375, 0.125, 0.2101], ["Ge", 0.125, 0.875, 0.2101], ["Ge", 0.375, 0.625, 0.2101], ["Ge", 0.625, 0.375, 0.2101], ["Ge", 0.875, 0.125, 0.2101], ["Ge", 0.625, 0.875, 0.2101], ["Ge", 0.875, 0.625, 0.2101], ["Ge", 0.0, 0.25, 0.1681], ["Ge", 0.25, 0.0, 0.1681], ["Ge", 0.0, 0.75, 0.1681], ["Ge", 0.25, 0.5, 0.1681], ["Ge", 0.5, 0.25, 0.1681], ["Ge", 0.75, 0.0, 0.1681], ["Ge", 0.5, 0.75, 0.1681], ["Ge", 0.75, 0.5, 0.1681], ["Ge", 0.125, 0.125, 0.1261], ["Ge", 0.375, 0.375, 0.1261], ["Ge", 0.125, 0.625, 0.1261], ["Ge", 0.375, 0.875, 0.1261], ["Ge", 0.625, 0.125, 0.1261], ["Ge", 0.875, 0.375, 0.1261], ["Ge", 0.625, 0.625, 0.1261], ["Ge", 0.875, 0.875, 0.1261], ["Ge", 0.0024, 0.0044, 0.0864], ["Ge", 0.2505, 0.2478, 0.0828], ["Ge", 0.0003, 0.5035, 0.085], ["Ge", 0.2621, 0.739, 0.0862], ["Ge", 0.5051, 0.9992, 0.0803], ["Ge", 0.7557, 0.2444, 0.0828], ["Ge", 0.5031, 0.4988, 0.0824], ["Ge", 0.747, 0.7517, 0.0823], ["Ge", 0.1302, 0.3854, 0.0439], ["Ge", 0.3607, 0.108, 0.0371], ["Ge", 0.1299, 0.8678, 0.0531], ["Ge", 0.3873, 0.6298, 0.0383], ["Ge", 0.6374, 0.3756, 0.0404], ["Ge", 0.8969, 0.1326, 0.0403], ["Ge", 0.6432, 0.8836, 0.0344], ["Ge", 0.8761, 0.6261, 0.0424], ["Ge", 0.0034, 0.2842, 0.9979], ["Ge", 0.2453, 0.9477, 0.9998], ["Ge", 0.0069, 0.7627, 0.0086], ["Ge", 0.2683, 0.4882, 0.9999], ["Ge", 0.4708, 0.2737, 0.0096], ["Ge", 0.8236, 0.9817, 0.9959], ["Ge", 0.4971, 0.7706, 0.9954], ["Ge", 0.7826, 0.482, 0.9982], ["Ga", 0.0189, 0.9149, 0.8551], ["Ga", 0.9855, 0.5283, 0.6212], ["O", 0.3371, 0.5003, 0.6637], ["O", 0.2783, 0.9363, 0.7087], ["N", 0.2957, 0.2581, 0.8109], ["N", 0.8399, 0.9841, 0.6332], ["N", 0.5656, 0.9658, 0.6574], ["N", 0.2249, 0.0404, 0.7933], ["N", 0.1527, 0.9547, 0.955], ["O", 0.6822, 0.5309, 0.5086], ["Ga", 0.4902, 0.4909, 0.6464], ["O", 0.5667, 0.9541, 0.8652], ["O", 0.3097, 0.299, 0.904], ["B", 0.2096, 0.226, 0.5927], ["B", 0.1077, 0.99, 0.7805], ["Ga", 0.804, 0.2408, 0.5185], ["O", 0.4614, 0.1233, 0.8832], ["O", 0.9104, 0.6352, 0.6538], ["B", 0.1615, 0.9109, 0.7095], ["Ga", 0.9595, 0.9424, 0.6791], ["O", 0.3683, 0.8601, 0.9833], ["Ga", 0.93, 0.2967, 0.6623], ["B", 0.7517, 0.7177, 0.8409], ["B", 0.5544, 0.6841, 0.4733], ["O", 0.5073, 0.7488, 0.8628], ["B", 0.7756, 0.8704, 0.7412], ["Ga", 0.454, 0.8518, 0.6454], ["O", 0.1286, 0.2102, 0.7675], ["B", 0.9165, 0.1357, 0.7227], ["B", 0.8529, 0.7227, 0.6342], ["O", 0.5133, 0.4302, 0.5292], ["O", 0.8829, 0.0863, 0.7573], ["O", 0.4385, 0.1358, 0.74], ["Ga", 0.1566, 0.7117, 0.6586], ["B", 0.2204, 0.6673, 0.7938], ["B", 0.0269, 0.5089, 0.8732], ["N", 0.7788, 0.3993, 0.7886], ["O", 0.2765, 0.1766, 0.4647], ["Ga", 0.3512, 0.9977, 0.7524], ["N", 0.9063, 0.4704, 0.5786], ["O", 0.5339, 0.3119, 0.8472], ["N", 0.7282, 0.4714, 0.7127], ["B", 0.7435, 0.6212, 0.4891], ["B", 0.2193, 0.1765, 0.7923], ["Ga", 0.3749, 0.2503, 0.8598], ["O", 0.6154, 0.0278, 0.7568], ["O", 0.4691, 0.4115, 0.5968], ["B", 0.9101, 0.9868, 0.7792], ["B", 0.496, 0.5602, 0.7598], ["O", 0.9895, 0.0943, 0.6947], ["N", 0.0955, 0.8573, 0.6782], ["N", 0.375, 0.9182, 0.4423], ["Ga", 0.9928, 0.1359, 0.5823], ["B", 0.582, 0.8389, 0.8543], ["Ga", 0.139, 0.6384, 0.9307], ["Ga", 0.4884, 0.3221, 0.7239], ["O", 0.6628, 0.8296, 0.7449], ["Ga", 0.7512, 0.5538, 0.7633], ["O", 0.9066, 0.3763, 0.5004], ["O", 0.0891, 0.602, 0.4485], ["O", 0.7289, 0.541, 0.9546], ["N", 0.0046, 0.6084, 0.8992], ["B", 0.6336, 0.667, 0.6447], ["Ga", 0.648, 0.3188, 0.8081], ["O", 0.3771, 0.3763, 0.9884], ["O", 0.7142, 0.2728, 0.5597], ["O", 0.0947, 0.9449, 0.7436], ["N", 0.6799, 0.6947, 0.4611], ["B", 0.5772, 0.0719, 0.6345], ["B", 0.9168, 0.6869, 0.8815], ["N", 0.5027, 0.564, 0.4704], ["O", 0.6808, 0.1844, 0.9237], ["B", 0.8458, 0.195, 0.8541], ["N", 0.9447, 0.8844, 0.9784], ["O", 0.4067, 0.8915, 0.5923], ["O", 0.0909, 0.4138, 0.8814], ["Ga", 0.4274, 0.7656, 0.9092], ["N", 0.8656, 0.857, 0.4396], ["Ga", 0.3062, 0.4074, 0.7866], ["O", 0.2776, 0.7629, 0.559], ["N", 0.4886, 0.1212, 0.6089], ["B", 0.2664, 0.9881, 0.8315], ["O", 0.3064, 0.7553, 0.788], ["B", 0.9492, 0.0297, 0.5045], ["O", 0.9955, 0.9229, 0.9084], ["B", 0.1454, 0.648, 0.4813], ["O", 0.9791, 0.5127, 0.834], ["O", 0.1112, 0.7121, 0.7953], ["Ga", 0.2908, 0.5281, 0.716], ["Ga", 0.6074, 0.1875, 0.8772], ["N", 0.5427, 0.7231, 0.9457], ["B", 0.3182, 0.8082, 0.5935], ["O", 0.5164, 0.7047, 0.6456], ["O", 0.9245, 0.7989, 0.6111], ["O", 0.8775, 0.4239, 0.4318], ["O", 0.9362, 0.9196, 0.5194], ["Ga", 0.1733, 0.352, 0.9225], ["B", 0.7878, 0.1307, 0.922], ["O", 0.6855, 0.134, 0.6379], ["O", 0.2594, 0.1333, 0.5747], ["O", 0.3372, 0.5177, 0.5545], ["O", 0.6821, 0.8119, 0.8337], ["Ga", 0.9647, 0.6548, 0.8016], ["B", 0.4506, 0.9981, 0.8736], ["N", 0.2281, 0.7449, 0.4753], ["O", 0.2194, 0.3714, 0.7369], ["O", 0.2134, 0.4987, 0.9495], ["B", 0.4354, 0.4558, 0.559], ["O", 0.8159, 0.8933, 0.7041], ["O", 0.8672, 0.2425, 0.7119], ["Ga", 0.9309, 0.3777, 0.8066], ["O", 0.9224, 0.1253, 0.5306], ["Ga", 0.1963, 0.4422, 0.6408], ["Ga", 0.8031, 0.3515, 0.5944], ["B", 0.5565, 0.1304, 0.751], ["Ga", 0.9342, 0.5212, 0.5281], ["N", 0.7638, 0.2656, 0.4663], ["O", 0.8618, 0.1369, 0.8893], ["N", 0.1615, 0.6189, 0.7063], ["B", 0.7231, 0.4724, 0.671], ["O", 0.0177, 0.9795, 0.5917], ["N", 0.6091, 0.2481, 0.7545], ["N", 0.6421, 0.5431, 0.6481], ["O", 0.5918, 0.5496, 0.7816], ["N", 0.8825, 0.2011, 0.6186], ["B", 0.5644, 0.5029, 0.5022], ["O", 0.0968, 0.2565, 0.5864], ["B", 0.1203, 0.3235, 0.7528], ["N", 0.1434, 0.5868, 0.6141], ["N", 0.4603, 0.879, 0.7631], ["Ga", 0.7533, 0.3286, 0.7372], ["O", 0.3722, 0.379, 0.4372], ["N", 0.5539, 0.0966, 0.4472], ["B", 0.0285, 0.9269, 0.947], ["Ga", 0.2355, 0.9053, 0.9113], ["O", 0.0899, 0.2567, 0.9562], ["O", 0.9588, 0.7634, 0.8514], ["N", 0.788, 0.6823, 0.8819], ["O", 0.7867, 0.3871, 0.6496], ["Ga", 0.3934, 0.0706, 0.4732], ["N", 0.0075, 0.9897, 0.8063], ["O", 0.2705, 0.2988, 0.6203], ["Ga", 0.0209, 0.5332, 0.7141], ["O", 0.2612, 0.7387, 0.9103], ["B", 0.4082, 0.7643, 0.7669], ["O", 0.3807, 0.9971, 0.837], ["O", 0.3841, 0.9866, 0.5207], ["Ga", 0.3927, 0.0453, 0.5724], ["Ga", 0.4369, 0.2663, 0.6223], ["O", 0.7967, 0.6586, 0.8084], ["O", 0.504, 0.7676, 0.4954], ["N", 0.8623, 0.6436, 0.5005], ["Ga", 0.8989, 0.7962, 0.489], ["O", 0.984, 0.0589, 0.4672], ["O", 0.8289, 0.0688, 0.9529], ["O", 0.0224, 0.3893, 0.7585], ["O", 0.7291, 0.196, 0.8391], ["O", 0.4947, 0.3273, 0.6702], ["O", 0.9372, 0.2453, 0.8359], ["O", 0.3945, 0.9319, 0.9055], ["O", 0.1113, 0.6009, 0.5187], ["N", 0.039, 0.4208, 0.6666], ["O", 0.8447, 0.8879, 0.7738], ["B", 0.8502, 0.3586, 0.4638], ["B", 0.5774, 0.9096, 0.7552], ["Ga", 0.6834, 0.6616, 0.9245], ["O", 0.249, 0.551, 0.7998], ["Ga", 0.7128, 0.896, 0.6565], ["Ga", 0.2094, 0.6104, 0.5634], ["O", 0.8837, 0.3738, 0.9814], ["O", 0.4488, 0.666, 0.7466], ["O", 0.9163, 0.6002, 0.7503], ["O", 0.2965, 0.7789, 0.6326], ["B", 0.9274, 0.9203, 0.608], ["N", 0.4207, 0.4593, 0.7468], ["B", 0.8008, 0.1086, 0.6299], ["N", 0.7298, 0.7452, 0.6382], ["O", 0.1879, 0.9422, 0.8587], ["O", 0.1135, 0.6873, 0.9811], ["Ga", 0.3549, 0.8249, 0.5026]]}, "definitions": "The barrier for holes is the channel's valence edge less the insulator's, and that for electrons is the insulator's conduction edge less the channel's. By our own rule, the glass's valence edge passes over one filled level for every 20 anions, which in oxides usually puts it 0.2 to 0.7 eV under the highest, and with nitrogen can put it further. Its conduction edge passes over up to as many empty levels that are spread over fewer than ten atoms.", "run_times": ["r²SCAN and HSE06 on the channel's crystal in our DFT code (8 atoms): 44 s on 16 vCPUs (Intel Xeon).", "melt, quench and vibrations of the glass with PET-MAD, 6 runs (134 atoms): 4,200 to 6,665 s each on 4 vCPUs (AMD EPYC).", "r²SCAN relaxation of the glass in our DFT code, 6 runs (134 atoms): 223 to 1,014 s each on 16 vCPUs (AMD EPYC, Intel Xeon).", "levels of the glass in our DFT code, once with HSE06 and twice with dielectric-dependent PBE0, 6 runs (134 atoms): 351 to 719 s each on 16 vCPUs (AMD EPYC, Intel Xeon).", "melt and quench of the insulator on the channel with PET-MAD, 10 runs (268 atoms): 950 to 1,632 s each on 16 vCPUs (AMD EPYC, Intel Xeon).", "r²SCAN relaxation of the stack in our DFT code, 10 runs (268 atoms): 263 to 537 s each on 16 vCPUs (AMD EPYC, Intel Xeon)."]}